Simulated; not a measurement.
{"formula": "Ti8CN7", "space_group": "Fm-3m", "property": "dilute substitutional solute", "of": {"solute": "Ta", "on_the_site_of": "Ti"}, "method": {"name": "r²SCAN supercell, relaxed in a fixed cell and corrected for its strain", "program": "dft", "known_error": "In pure non-magnetic metals, plain r²SCAN missed 22 measured heats of solution by 0.13 eV on average and up to 0.5, 32 changes of volume by 0.6 Å³ and up to 3.8, with transition metals' the worst, and 18 bindings with a vacancy by 0.07 eV and up to 0.2, and all three heats at saturation were 0.3 to 0.7 eV too high; no compound was checked."}, "notes": ["One atom of Ta took the place of one of Ti in a supercell of 96 atoms that repeats every 10.4 Å, and the atoms were relaxed in the fixed cell. Each of two unlike sites was calculated.", "No site between the atoms was calculated. Each relaxation kept its starting symmetry, so a lower form with less would have been missed. Zero-point motion and the entropy of vibrations are left out.", "An element's sites are numbered in the order in which the structure lists them."], "values": {"replaces": "Ti", "site": ["Ti", "24e", 0.2475, 0, 0], "heat_of_solution_from_its_element_eV": -0.82, "chemical_potential_of_the_replaced_atom_for_that_heat_from_its_element_eV": -2.24, "heat_of_solution_at_saturation_eV": 0.61, "change_of_volume_Å3_per_solute_atom": 2.7}, "structure": {"cell": {"a": 8.488}, "sites": [["Ti", "8c", 0.25, 0.25, 0.25], ["Ti", "24e", 0.2475, 0, 0], ["C", "4a", 0, 0, 0], ["N", "4b", 0.5, 0.5, 0.5], ["N", "24d", 0, 0.25, 0.25]], "relaxed_in": "r²SCAN", "starting_structure": "an ordered model of a disordered alloy, made by putting other elements into a structure from the Materials Project or the Crystallography Open Database and relaxing it with the learned potential PET-OMat"}, "ground_state": {"method": "r²SCAN", "program": "dft", "energy_above_hull_meV_per_atom": 1, "magnetic_order": "none"}, "notes_on_the_results": {"notes": ["Its heat of solution on Ti2 is −0.82 eV, counted from bcc Ta (space group Im-3m), so dissolving it gives off heat. That is for the growth of the host that favours the solute most, with a chemical potential, counted from the element at 0 K, of −2.24 eV for Ti, in equilibrium with elemental C and solid TiN from the Materials Project. It would be −0.66 eV on Ti1. At saturation the heat on Ti2 is 0.61 eV, with chemical potentials, counted from the elements at 0 K, of −0.76 eV for Ta and −1.57 eV for Ti, in equilibrium with solid TiN from the Materials Project and solid TiTa₂C₃ from Alexandria. That heat depends on how stable solid TiTa₂C₃ really is, for which only a predicted structure was used. The higher that is, the less dissolves there. The other elements' sites weren't calculated, and may be cheaper.", "Relaxing moves the nearest atoms: 1 C by 0.03 Å outwards; 5 N by 0.02 Å outwards on average. By the cell's stress and the host's bulk modulus, each atom of Ta would swell the crystal by 2.7 Å³, or 29% of a mean atom's volume. The Ta has next to no moment."]}, "run_times": {"this_property": ["Choice of a supercell: 4 s on 16 vCPUs (Intel Xeon).", "r²SCAN single point, 3 runs (16 atoms, 1,080 k-points): 45 to 64 s each on 4 vCPUs (AMD EPYC), summing to 2.8 min.", "r²SCAN single point, 4 runs (96 atoms): from 2.2 min (3×3×3 k-mesh, spin-polarised) to 6.0 min (180 k-points) on 16 vCPUs (AMD EPYC), summing to 17 min.", "r²SCAN relaxation in a fixed cell, 4 runs (96 atoms, 3×3×3 k-mesh): from 96 s (4 steps) to 2.0 min (6 steps) on 16 vCPUs (AMD EPYC), summing to 7.1 min.", "Together these used 6.5 vCPU-hours.", "Its runs, timed or not, include those on the perfect crystal, but not any shared ones behind its elements' energies and its competing phases."]}}